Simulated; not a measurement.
{"formula": "C4H22Cl3O10Pr", "space_group": "P-1", "property": "effective masses", "method": {"name": "r²SCAN+rVV10 without spin–orbit coupling or phonons, as the bare bands' conductivity masses, averaged over each edge's carriers at 300 K", "program": "Our DFT code and BoltzTraP2 26.3.1"}, "notes": ["A carrier's mass is the harmonic mean over directions.", "The distance to the next band is the least at one k-point, among the states within 0.1 eV of the edge.", "A density-of-states mass gives the effective density of states at 300 K, and can lie under the conductivity mass where a band isn't parabolic.", "Real 4f levels, which are left out, can lie within the gap, and then take the place of a band edge.", "Values are capped at 50 mₑ. A heavier mass is only rough, and the interpolation's noise can make it far too light.", "Coordinates of k are in the reciprocal axes of the conventional cell.", "The remaining notes are on the crystal's structure and ground state.", "Pr is calculated as trivalent, with its 4f electrons held in the core, so their moment and levels are left out. Its PAW file is pslibrary's, regenerated with an added f projector that was set by agreement with VASP.", "Pr's filled 4f level can really lie above the anions' bands, and narrow the gap greatly.", "The gap in r²SCAN+rVV10 is usually too narrow, unless a real 4f level lies inside it."], "caution": "Some of these results are doubtful; see the notes after them.", "values": {"electron_mass_mₑ": 0.67, "electron_masses_by_direction_mₑ": {"at 22° from the normal to the bc plane": 0.58, "at 14° from [1−11]": 0.71, "at 9° from [111]": 0.77}, "electron_density_of_states_mass_mₑ": 0.67, "effective_density_of_conduction_states_at_300_K_per_cm3": 1.4e+19, "conduction_bottom_at": "Γ", "distance_to_the_next_conduction_band_eV": 0.89, "hole_mass_mₑ": 8.4, "hole_masses_by_direction_mₑ": {"along a": 3.0, "at 6° from the normal to the ac plane": "over 50", "at 2° from the normal to the ab plane": "over 50"}, "hole_density_of_states_mass_mₑ": 7.5, "effective_density_of_valence_states_at_300_K_per_cm3": 5.1e+20, "valence_top_at": "zone-boundary point k = (0.5, 0, 0)", "distance_to_the_next_valence_band_eV": 0.11}, "structure": {"cell": {"a": 7.393, "b": 10.087, "c": 10.25, "alpha": 85.45, "beta": 85.3, "gamma": 79.24}, "sites": [["Pr", "2i", 0.2345, 0.2421, 0.2549], ["H", "2i", 0.0231, 0.2585, 0.5351], ["H", "2i", 0.0744, 0.8001, 0.2543], ["H", "2i", 0.0697, 0.431, 0.6291], ["H", "2i", 0.089, 0.5356, 0.8491], ["H", "2i", 0.0932, 0.5199, 0.1185], ["H", "2i", 0.1029, 0.9778, 0.3788], ["H", "2i", 0.1203, 0.1409, 0.6839], ["H", "2i", 0.0964, 0.2308, 0.9804], ["H", "2i", 0.1336, 0.7782, 0.8621], ["H", "2i", 0.129, 0, 0.0681], ["H", "2i", 0.1878, 0.8127, 0.7144], ["H", "2i", 0.2184, 0.0227, 0.9032], ["H", "2i", 0.2606, 0.9939, 0.464], ["H", "2i", 0.274, 0.5825, 0.4973], ["H", "2i", 0.3592, 0.2468, 0.7298], ["H", "2i", 0.3751, 0.4095, 0.5263], ["H", "2i", 0.3941, 0.504, 0.2992], ["H", "2i", 0.4162, 0.1662, 0.6041], ["H", "2i", 0.4353, 0.3537, 0.0072], ["H", "2i", 0.4345, 0.8708, 0.0577], ["H", "2i", 0.4714, 0.5925, 0.8816], ["H", "2i", 0.513, 0.9638, 0.2273], ["C", "2i", 0.08, 0.4453, 0.5219], ["C", "2i", 0.2331, 0.0427, 0.0048], ["C", "2i", 0.267, 0.479, 0.4764], ["C", "2i", 0.4224, 0.9808, 0.0475], ["O", "2i", 0.0113, 0.8438, 0.3325], ["O", "2i", 0.0448, 0.4359, 0.1402], ["O", "2i", 0.0674, 0.3216, 0.4658], ["O", "2i", 0.0824, 0.8099, 0.7778], ["O", "2i", 0.1684, 0.0455, 0.4083], ["O", "2i", 0.2119, 0.1851, 0.0192], ["O", "2i", 0.2905, 0.4627, 0.3381], ["O", "2i", 0.3551, 0.1605, 0.6924], ["O", "2i", 0.4337, 0.0323, 0.1722], ["O", "2i", 0.4524, 0.3425, 0.1011], ["Cl", "2i", 0.1631, 0.7121, 0.0775], ["Cl", "2i", 0.3676, 0.4339, 0.8033], ["Cl", "2i", 0.4404, 0.8307, 0.5874]], "relaxed_in": "r²SCAN+rVV10", "starting_structure": "a measured one from the Crystallography Open Database"}, "ground_state": {"method": "r²SCAN+rVV10", "program": "our DFT code", "energy_above_hull_meV_per_atom": 67, "magnetic_order_without_4f_moments": "none"}, "notes_on_the_results": {"notes": ["Holes, whose edge lies at the zone-boundary point k = (0.5, 0, 0): 2.95 mₑ along a, 74 at 6° from the normal to the ac plane and 270 at 2° from the normal to the ab plane, with a harmonic mean of 8.44. Their density-of-states mass, with all bands and valleys, is 7.49 mₑ. At the edge's own wavevector, the next band lies 0.19 eV lower. Among the states within 0.1 eV of the edge, that vertical distance falls to about 0.11 eV."], "on_the_method": {"known_error": "We have no test on bands as narrow as its holes', whose masses depend strongly on the functional, and whose real carriers often hop as small polarons."}}, "run_times": {"this_property": ["Our DFT code, r²SCAN+rVV10 single point with band energies, 5 runs (80 atoms, 12 k-points): from 23 s (bands at 37 k-points) to 2.1 min (bands at 279 k-points) on 16 vCPUs, summing to 6.8 min.", "BoltzTraP2, band interpolation and Boltzmann transport (80 atoms, 9 bands, 535 irreducible k-points): 6 s on 4 vCPUs (AMD EPYC).", "Together these used 1.8 vCPU-hours."]}}